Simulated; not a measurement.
{"formula": "NaLiTi2O4", "space_group": "P1", "property": "relaxed structure and formation energy", "method": {"name": "r²SCAN+U (U = 1.4 eV on Ti)", "program": "dft", "known_error": "On oxides and halides with a U in our tests, it missed measured formation enthalpies by 0.03 eV per atom and volumes by 1% on average. Its competing phases and elements may have used any of our builds. Put on one zero, their energies agreed within 0.13 meV per atom in nine of ten, but about one magnetic run in fifty ended in another state."}, "notes": ["A learned potential took the relaxation's first steps, and DFT finished it. No distortion of lower symmetry was looked for, except any that an order of spins or orbitals brings, so the crystal may be unstable against one.", "The hull is built from a list of measured and predicted phases of these elements, in the same method. Most of those were relaxed by a learned potential and then loosely by DFT, which in a few left the potential's cell as it was.", "The energies of the metals with a U, and of O₂, F₂ and Cl₂, each have a shift that is fitted to measured formation enthalpies.", "A label such as Ti1 counts that element's sites, in the structure's order.", "The crystal's structure is within 0.1 Å of space group P-1.", "The formation energy is relative to bcc Na, bcc Li, Ti's fitted energy and O₂'s fitted energy.", "Our list of phases has no other structure of this formula, so none was compared.", "Its gap is called direct or indirect in the zone of the magnetic cell, which is twice as large as the crystal's primitive cell and folds its bands.", "In our tests on six oxides and oxyhalides of Ti or V with one d electron, the gap in r²SCAN with a U was 0.1 to 0.7 eV too narrow in three, but about 0.8 too wide in the three whose measured gaps are only 0.1 to 0.2 eV.", "r²SCAN+U can choose the wrong magnetic order, or give one to a crystal that really has none.", "A U can give moments to a compound with one d electron that really has none, as it does the metal SrVO₃, and VO₂, whose ions really pair.", "With a U, an order of the d orbitals can distort a crystal far more than it really does."], "caution": "Some of these results are doubtful; see the notes after them.", "values": {"formation_energy_eV_per_atom": -2.766, "energy_above_hull_meV_per_atom": 29, "band_gap_eV": 0.96, "gap_is_direct": false, "least_direct_gap_eV": 1.0, "density_g_per_cm3": 3.81, "volume_Å3_per_atom": 10.33, "magnetic_order": "antiferromagnetic", "kind_of_order_is_decided_in_this_method": true, "net_moment_μB_per_formula_unit": 0.0, "dimensions_of_bonding": 3, "is_polar": false, "nearest_neighbours_Å": {"Ti–O": 1.99, "Li–O": 2.18, "Na–O": 2.29}, "neighbours": {"Na": "6 O (2 at 2.29, 2 at 2.30 and 2 at 2.32 Å) [NaO₆ octahedron, angles 82 to 99°]", "Li": "6 O at 2.18 to 2.44 Å [LiO₆ octahedron, uneven bonds, angles 82 to 99°]", "Ti1": "6 O at 1.99 to 2.11 Å [TiO₆ octahedron, angles 84 to 96°]", "Ti2": "6 O at 2.01 to 2.15 Å [TiO₆ octahedron, angles 84 to 96°]", "O1": "3 Ti (1 at 2.01, 1 at 2.11 and 1 at 2.13 Å), 2 Li at 2.22 and 2.32 Å and 1 Na at 2.29 Å", "O2 and O3": "3 Ti at 1.99 to 2.15 Å, 1 Li at 2.25 to 2.26 Å and 2 Na at 2.30 to 2.32 Å", "O4": "3 Ti (1 at 2.01, 1 at 2.11 and 1 at 2.12 Å), 2 Li at 2.18 and 2.44 Å and 1 Na at 2.29 Å"}, "shortest_distances_of_other_pairs_Å": {"Na–Li": 3.01, "Ti–Ti": 3.02, "Na–Na": 3.04, "Li–Li": 3.04, "Li–Ti": 3.08, "Na–Ti": 3.08}, "lowest_mixture_of_other_formulas": [{"formula": "LiTiO2", "space_group": "C2/c", "share_of_atoms": 0.5, "formation_energy_eV_per_atom": -2.861, "structure_is_from": "the Materials Project"}, {"formula": "NaTiO2", "space_group": "P-1", "share_of_atoms": 0.5, "formation_energy_eV_per_atom": -2.729, "structure_is_from": "the Materials Project"}], "energy_above_that_mixture_meV_per_atom": 29}, "structure": {"cell": {"a": 3.041, "b": 5.278, "c": 5.46, "alpha": 70.56, "beta": 88.66, "gamma": 89.86}, "sites": [["Na", "1a", 0, 0, 0], ["Li", "1a", 0.5154, 0.498, 0.0022], ["Ti", "1a", 0.0017, 0.5012, 0.5002], ["Ti", "1a", 0.4929, 0.0022, 0.4999], ["O", "1a", 0.028, 0.2374, 0.2825], ["O", "1a", 0.486, 0.7266, 0.2865], ["O", "1a", 0.5147, 0.2751, 0.7147], ["O", "1a", 0.9604, 0.7668, 0.7149]], "relaxed_in": "r²SCAN+U (U = 1.4 eV on Ti)", "before_relaxation": {"source": "a calculated one, made by putting other elements into a structure from the Materials Project or the Crystallography Open Database and relaxing it with the learned potential PET-OMat", "space_group": "P2/m", "cell": {"a": 5.159, "b": 2.98, "c": 5.551, "beta": 108.24}, "sites": [["Na", "1a", 0, 0, 0], ["Li", "1e", 0.5, 0.5, 0], ["Ti", "1f", 0, 0.5, 0.5], ["Ti", "1g", 0.5, 0, 0.5], ["O", "2m", 0.2489, 0, 0.7241], ["O", "2n", 0.2672, 0.5, 0.2843]]}}, "notes_on_the_results": {"notes": ["The crystal's relaxation began in space group P2/m with 8 atoms in the primitive cell, and didn't keep that symmetry.", "Through its 6 O, Na shares edges with 2 Na, 4 Li and 6 Ti, and corners with 6 Ti. Through its 6 O, Li shares edges with 4 Na, 2 Li and 6 Ti, and corners with 6 Ti. Through its 6 O, Ti1 shares edges with 2 Na, 4 Li and 6 Ti, and corners with 6 Na. Through its 6 O, Ti2 shares edges with 4 Na, 2 Li and 6 Ti, and corners with 6 Li.", "Occupations of the d shells' natural orbitals, out of 1 for each spin, with U = 1.4 eV on Ti: Ti2, majority 0.95, 0.25, 0.19, 0.15, 0.12 and minority 0.23, 0.19, 0.12, 0.11, 0.08; Ti1, majority 0.93, 0.26, 0.20, 0.14, 0.12 and minority 0.23, 0.20, 0.12, 0.11, 0.08.", "The electrons with a U may settle in several states, and this is the lowest that a search found in this cell. The orbitals with a U have less symmetry than the starting structure, and the atoms were free to follow."]}, "run_times": {"relaxation_and_ground_state": ["The learned potential PET-MAD, first guess at the structure, which DFT may not use (8 atoms): 12 s on 4 vCPUs (AMD EPYC).", "r²SCAN+U single point, 3 runs (8 atoms, 120 k-points, spin-polarised): 33 to 60 s each on 4 vCPUs (Intel Xeon), summing to 2.3 min.", "r²SCAN+U search for the lowest filling of the orbitals, 4 runs (spin-polarised, light settings): from 73 s to 3.6 min (both of those: 8 atoms, 45 k-points) on 4 vCPUs (Intel Xeon), summing to 8.3 min.", "r²SCAN+U single point, 12 runs: from 7 s (8 atoms, 128 k-points, light settings) to 34 s (8 atoms, 120 k-points, spin-polarised) on 4 vCPUs (Intel Xeon), summing to 4.2 min.", "r²SCAN+U single point, 15 runs (spin-polarised): from 8 s (16 atoms, 64 k-points, light settings) to 33 s (8 atoms, 432 k-points) on 16 vCPUs (Intel Xeon), summing to 4.0 min.", "r²SCAN+U relaxation, 8 runs (spin-polarised): from 21 s (8 atoms, 432 k-points, 2 steps) to 1.7 min (16 atoms, 120 k-points, 10 steps) on 16 vCPUs (Intel Xeon), summing to 6.1 min.", "r²SCAN+U single point with band energies, 2 runs (16 atoms, 216 k-points, spin-polarised): 22 s (bands at 29 k-points) and 2.0 min (bands at 385 k-points) on 16 vCPUs (Intel Xeon).", "Together these used 4.3 vCPU-hours."]}}